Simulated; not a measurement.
{"formula": "RhPt3Bi4", "space_group": "P2/m", "property": "electric field gradients and quadrupole couplings", "method": {"name": "r²SCAN", "program": "dft", "known_error": "These runs use's own PAW data, which differ from the ground state's."}, "notes": ["Spin–orbit coupling is left out, which can move the gradients at and beside Pt and Bi. In our tests it moved some heavy elements' by next to nothing, and Bi's in Bi₂Se₃ by over half."], "caution": "Some of these results are doubtful; see the notes after them.", "values": {"sites": {"Rh": {"Vzz_1e21_V_per_m2": -3.16, "asymmetry": 0.08}, "Pt1": {"Vzz_1e21_V_per_m2": -15.1, "asymmetry": 0.02}, "Pt2": {"Vzz_1e21_V_per_m2": -13.7, "asymmetry": 0.05}, "Pt3": {"Vzz_1e21_V_per_m2": -13.0, "asymmetry": 0.04}, "Bi1": {"Vzz_1e21_V_per_m2": -14.9, "asymmetry": 0.06, "Vzz_axis": "towards a neighbouring Rh", "isotope": "209Bi", "quadrupole_coupling_size_MHz": 152, "highest_NQR_line_MHz": 25.3}, "Bi2": {"Vzz_1e21_V_per_m2": -14.1, "asymmetry": 0.81, "Vzz_axis": "along b", "isotope": "209Bi", "quadrupole_coupling_size_MHz": 144, "highest_NQR_line_MHz": 22.7}}}, "structure": {"cell": {"a": 5.578, "b": 4.309, "c": 7.497, "beta": 90.14}, "sites": [["Rh", "1a", 0, 0, 0], ["Pt", "1d", 0.5, 0, 0], ["Pt", "1f", 0, 0.5, 0.5], ["Pt", "1h", 0.5, 0.5, 0.5], ["Bi", "2m", 0.2475, 0, 0.3279], ["Bi", "2n", 0.2433, 0.5, 0.8377]], "relaxed_in": "r²SCAN", "starting_structure": "a guess, made by putting other elements into another crystal's structure, and relaxing or resizing it with learned potentials"}, "ground_state": {"method": "r²SCAN", "program": "dft", "energy_above_hull_meV_per_atom": 5, "magnetic_order": "none"}, "notes_on_the_results": {"notes": ["The gradients are for atoms at rest. Vzz is the tensor's principal value of largest size. A coupling is the size of eQVzz/h, for the isotope's tabulated quadrupole moment Q (Stone, IAEA, INDC(NDS)-0833, 2021, and for Bi arXiv:2503.19488). A site's number counts its element's sites in the structure's order.", "By Löwdin's projections in the DFT code, Bi1's p orbital along the axis of Vzz holds 1.05 electrons, and the two across it 1.01 each on average; Bi2's p orbital along the axis of Vzz holds 1.05 electrons, and the two across it 1.01 each on average. These counts move charge from anions to cations, so they compare only between sites with like neighbours, and to about 0.03 electron. In our tests an imbalance of under 0.2 electron followed the gradient poorly.", "The gradient at Pt1, Pt2 and Pt3 is what is left of large parts that cancel.", "At Rh, Pt1, Pt2 and Pt3, a coarser mesh of k-points may change the gradient by up to a quarter, or by 0.04 × 10²¹ V/m² where it is small.", "We haven't compared a gradient at Pt1, Pt2 and Pt3 with measurement, so the known error doesn't cover it.", "Where the asymmetry is near 1, Vzz's sign and axis say little."]}, "run_times": {"this_property": ["r²SCAN single point with electric field gradients (8 atoms, 2,160 k-points): 96 s on 16 vCPUs (Intel Xeon).", "r²SCAN single point with electric field gradients on a coarser k-mesh as a check (8 atoms, 960 k-points): 4.7 min on 4 vCPUs (Intel Xeon).", "r²SCAN single point (8 atoms, 480 k-points): 15 s on 16 vCPUs (AMD EPYC).", "Together these used 48 vCPU-minutes."]}}